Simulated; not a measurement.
{"formula": "Sc6Mg5Ag", "space_group": "Cmmm", "property": "orbital make-up of the electronic states", "method": {"name": "r²SCAN, with Löwdin's projections of the states", "program": "our DFT code", "known_error": "In our tests on 61 crystals, our DFT code and VASP agreed within 0.05 eV on a centre and 1 point on a share nine times in ten, but another choice of orbitals often changes a share by 10 to 60% of itself, and typically moves a centre by 0.1 eV, or by 0.3 for an early metal's d and 0.7 for a metal's p."}, "notes": ["Our DFT code projects the states on free atoms' orbitals, made orthogonal by Löwdin's method, and our own script averages over energy, so counts and shares are approximate.", "A shell's centre is the mean energy of the middle 80% of its filled states, over all its element's atoms, and its marks are the means around their 10% and 90% points. Its count includes its share of the bonds, so a formally empty shell has one too.", "Energies are from the Fermi level, and states are counted down to −12 eV, or −17 for Sc 3d. A shell may have gaps between its marks, so its centre is a mean and needn't be a level. Weight in a distant band can pull a mark far out, and the centre too.", "Densities of states are of both spins, and are converged to about 5%, except beside narrow peaks and in dips. Those at the Fermi level are averaged over about 0.1 eV, so beside a steep edge they take in its tail.", "The rest of the states lies in shells that aren't named, such as most elements' outer s, or in no orbital, as between the atoms. Most metals' empty p shells aren't projected on, so their neighbours' counts and shares take in part of that weight.", "The d shell of Sc is wide enough to take in part of the neighbours' states, so its weight in the filled states and at the Fermi level can be too high."], "values": {"filled_shells": {"Sc 3d": {"electrons_per_atom": 2.0, "centre_eV": -1.04, "lower_mark_eV": -2.9, "upper_mark_eV": -0.2}, "Ag 4d": {"electrons_per_atom": 9.7, "centre_eV": -5.1, "lower_mark_eV": -5.2, "upper_mark_eV": -4.8}}, "states_at_the_fermi_level_per_eV_per_atom": 0.91, "mean_states_per_eV_per_atom_in_ranges_from_the_fermi_level": {"−1.5 to 0 eV": 0.78, "−0.3 to 0 eV": 0.93, "0 to 0.3 eV": 1.06, "0 to 1.5 eV": 1.08}, "shares_at_the_fermi_level_percent": {"Sc 3d": 77, "Ag 4d": 1, "the rest": 22}, "states_at_the_fermi_level_per_eV_per_atom_of_its_element": {"Sc 3d": 1.4, "Ag 4d": 0.11}}, "structure": {"cell": {"a": 5.054, "b": 15.156, "c": 7.081}, "sites": [["Sc", "4k", 0, 0, 0.2595], ["Sc", "8n", 0, 0.3383, 0.2555], ["Mg", "2b", 0.5, 0, 0], ["Mg", "4i", 0, 0.1686, 0], ["Mg", "4j", 0, 0.1725, 0.5], ["Ag", "2c", 0.5, 0, 0.5]], "relaxed_in": "r²SCAN", "starting_structure": "a calculated one from the Alexandria database"}, "ground_state": {"method": "r²SCAN", "program": "our DFT code", "energy_above_hull_meV_per_atom": 15, "magnetic_order": "none"}, "notes_on_the_results": {"notes": ["Within 1.5 eV of the Fermi level the density of states, per eV and atom and averaged over about 0.1 eV, is highest (2.06) at the upper end of that range. Within 1.5 eV of the Fermi level it is lowest (0.40) at the lower end of that range."]}, "run_times": {"this_property": ["Our DFT code, r²SCAN single point with density of states (12 atoms, 320 k-points, 1,960-point k-mesh for the density of states): 57 s on 16 vCPUs (AMD EPYC)."]}}